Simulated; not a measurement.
{"formula": "C10H12CdN4O4", "space_group": "P-1", "property": "Seebeck coefficient against doping and temperature", "of": {"carriers": "holes"}, "method": {"name": "Boltzmann equation at a constant relaxation time, on r²SCAN's bands with spin–orbit coupling and without rVV10", "program": "The DFT code and BoltzTraP2 26.3.1", "known_error": "In our only tests with gaps over 1 eV in r²SCAN, on three oxides and TiCoSb, whose gaps reach 2.2 eV, it fell short of all 14 measured coefficients, typically by a third. Our checks add no k-points between the lines that a note describes, so a value can occasionally be off by several times what they show, above all where many bands cross near an edge, as in a supercell."}, "notes": ["Each mass is that of one parabolic band with as many holes and the same conductivity or Seebeck coefficient.", "The values without an axis are for grains of all orientations side by side. In so low a symmetry the axes are the conductivity's principal ones, which are found anew at each doping and temperature.", "While one sign of carrier conducts, the coefficient depends on how the relaxation time changes with energy, and not on its length. The second set of values has scattering in proportion to the density of states, which in doped crystals missed measurements by more, nearly always falling short, and sometimes had the wrong sign.", "Doping only moves the Fermi level in the static crystal's bands, which is crude at 10²¹ per cm³. Phonon drag and polarons are left out, and whether the crystal can be so doped or so heated isn't calculated.", "The remaining notes are on the crystal's structure and ground state.", "The gap in r²SCAN+rVV10 is typically 20 to 30% too narrow, by our tests."], "caution": "Some of these results are doubtful; see the notes after them.", "values": {"net_doping_per_cm3": [1e+18, 1e+19, 1e+20, 1e+21], "seebeck_coefficient_microvolt_per_K": {"300 K": [750, 552, 353, 149], "600 K": [850, 651, 454, 265], "900 K": [902, 703, 505, 310]}, "seebeck_coefficient_with_scattering_by_density_of_states_microvolt_per_K": {"300 K": [783, 584, 388, 208], "600 K": [1003, 805, 607, 413], "900 K": [989, 791, 592, 386]}, "seebeck_coefficient_by_axis_microvolt_per_K": {"best conducting": {"300 K": [734, 535, 336, 126], "600 K": [947, 749, 552, 363], "900 K": [958, 760, 561, 358]}, "second": {"300 K": [789, 591, 393, 199], "600 K": [755, 556, 355, 142], "900 K": [759, 560, 361, 153]}, "third": {"300 K": [762, 563, 364, 155], "600 K": [767, 568, 369, 160], "900 K": [774, 575, 376, 169]}}, "conductivity_over_relaxation_time_1e18_per_ohm_m_s": {"300 K": [0.00072, 0.0072, 0.07, 0.59], "600 K": [0.0005, 0.005, 0.05, 0.47], "900 K": [0.00058, 0.0058, 0.058, 0.59]}, "conductivity_over_relaxation_time_by_axis_1e18_per_ohm_m_s": {"best conducting": {"300 K": [0.0014, 0.014, 0.13, 1.1], "600 K": [0.00074, 0.0074, 0.074, 0.78], "900 K": [0.0012, 0.012, 0.12, 1.4]}, "second": {"300 K": [0.00053, 0.0053, 0.052, 0.46], "600 K": [0.00064, 0.0064, 0.063, 0.53], "900 K": [0.00041, 0.0041, 0.04, 0.34]}, "third": {"300 K": [0.00024, 0.0024, 0.024, 0.21], "600 K": [0.00013, 0.0013, 0.013, 0.12], "900 K": [9.2e-05, 0.00092, 0.0091, 0.08]}}, "fermi_level_below_the_valence_band_top_eV": {"300 K": [-0.2, -0.14, -0.08, -0.01], "600 K": [-0.42, -0.3, -0.18, -0.05], "900 K": [-0.65, -0.47, -0.29, -0.1]}, "conductivity_mass_in_electron_masses": {"300 K": [39, 39, 40, 48], "600 K": [56, 56, 56, 60], "900 K": [49, 49, 49, 48]}, "seebeck_mass_in_electron_masses": {"300 K": [7.3, 7.3, 7.2, 6.1], "600 K": [7.9, 7.9, 7.9, 8.2], "900 K": [7.9, 7.9, 7.9, 7.9]}, "highest_power_factor_over_relaxation_time_1e10_W_per_m_K2_s": {"300 K": 1.5, "600 K": 3.3, "900 K": 5.7}, "doping_at_that_power_factor_per_cm3": {"300 K": 5e+20, "600 K": 1e+21, "900 K": 1e+21}, "seebeck_coefficient_at_that_power_factor_microvolt_per_K": {"300 K": 205, "600 K": 265, "900 K": 310}, "gap_of_these_bands_eV": 4.17}, "structure": {"cell": {"a": 5.011, "b": 6.731, "c": 10.36, "alpha": 74.21, "beta": 84.81, "gamma": 68.72}, "sites": [["Cd", "1a", 0, 0, 0], ["C", "2i", 0.0427, 0.0159, 0.4304], ["C", "2i", 0.0324, 0.0615, 0.669], ["C", "2i", 0.2157, 0.133, 0.3636], ["C", "2i", 0.3647, 0.319, 0.9058], ["C", "2i", 0.456, 0.4723, 0.7907], ["O", "2i", 0.133, 0.2934, 0.8931], ["O", "2i", 0.4786, 0.7725, 0.9891], ["N", "2i", 0.0842, 0.0047, 0.2141], ["N", "2i", 0.2334, 0.1225, 0.2355], ["H", "2i", 0.1632, 0.1607, 0.6626], ["H", "2i", 0.3289, 0.6403, 0.7959], ["H", "2i", 0.3246, 0.2211, 0.3983], ["H", "2i", 0.3483, 0.1813, 0.1542], ["H", "2i", 0.3183, 0.5534, 0.2013], ["H", "2i", 0.5922, 0.5469, 0.3049]], "relaxed_in": "r²SCAN+rVV10", "starting_structure": "a measured one from the Crystallography Open Database"}, "ground_state": {"method": "r²SCAN+rVV10", "program": "dft", "energy_above_hull_meV_per_atom": 179, "magnetic_order": "none"}, "notes_on_the_results": {"notes": ["The holes are so heavy that they may hop rather than move in bands, which the calculation assumes.", "The bands have a gap of 4.17 eV, against a gap of 4.17 eV without spin–orbit coupling.", "Within 0.3 eV of their top, the valence bands have maxima at the zone-boundary point k = (0, 0.5, 0) (one valley) and at the zone-boundary point k = (0.5, 0, 0) (one valley, 0.13 eV lower). Here k is in the reciprocal axes of the conventional cell. Valleys with a barrier of under 15 meV between them count as one. Where two bands cross, the interpolation can make the crossing look like a valley.", "The sums count the calculated bands' states within 1.2 eV of the band edges, with BoltzTraP2's limit on the Fermi function's argument (fd._FD_XMAX) set to 60. For the second set, our script finds the mean squared velocity at each energy in bins of 0.005 meV, on up to eight randomly shifted k-meshes.", "BoltzTraP2 interpolated the bands from 292 k-points that symmetry leaves distinct, and misses further points near the edges by about 1 meV. The crystal's lattice planes lie up to 10.0 Å apart, so each k-point near a band edge was put on a line of 12 across the zone, at right angles to those planes. As a check, the sums were repeated with lines of half as many, and with a Fourier series that is smoother from one line to the next, each time with other random shifts. That changes the given tables of Seebeck coefficients and conductivities by 1% or less, with a coefficient's size taken as at least 86 μV/K and at most 500.", "The highest power factor is sought among the dopings of 10¹⁷ to 10²¹ per cm³ that give the coefficient the carriers' own sign, and leave the Fermi level within 0.5 eV of the gap. At 600 and 900 K it is still rising at one of those limits.", "The remaining notes are on the crystal's structure and ground state.", "Its volume ends 7% smaller and its cell's b ends 7% shorter than in the measured structure from which it began. The calculation leaves out thermal and zero-point expansion."]}, "run_times": {"this_property": ["r²SCAN single point (31 atoms, 30 k-points): 12 s on 4 vCPUs (AMD EPYC).", "r²SCAN single point (31 atoms, 144 k-points): 13 s on 16 vCPUs (AMD EPYC).", "r²SCAN single point with band energies, 2 runs (31 atoms, 30 k-points): 7 s (bands at 29 k-points) and 16 s (bands at 129 k-points) on 16 vCPUs (AMD EPYC).", "r²SCAN+SOC single point with band energies, 2 runs (31 atoms, 30 k-points): 20 s (bands at 40 k-points) and 30 s (bands at 74 k-points) on 16 vCPUs (AMD EPYC).", "r²SCAN+SOC single point with band energies (31 atoms, 30 k-points, bands at 224 k-points): 2.5 min on 16 vCPUs (Intel Xeon).", "BoltzTraP2, band interpolation and Boltzmann transport, 3 runs (31 atoms, 11 bands): from 13 s (292 irreducible k-points) to 15 s (148 irreducible k-points) on 4 vCPUs (AMD EPYC), summing to 42 s.", "BoltzTraP2, band interpolation and search for valleys (31 atoms, 11 bands, 74 irreducible k-points): 2 s on 4 vCPUs (Intel Xeon).", "Together these used 66 vCPU-minutes."]}}